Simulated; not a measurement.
{"formula": "Rb3Ag2VBr9", "space_group": "P-3m1", "property": "magnetic ground state among collinear orders", "method": {"name": "r²SCAN+U+rVV10 (U = 1 eV on V)", "program": "dft", "known_error": "On oxides and halides with a U in our tests, it told rightly whether a magnet has a net moment or is an antiferromagnet in 158 of 184, missed measured ordered moments by 0.3 μB on average, and gave an order to 10 of 11 that really have none. Its competing phases and elements may have used any of our builds. Put on one zero, their energies agreed within 0.13 meV per atom in nine of ten, but about one magnetic run in fifty ended in another state."}, "notes": ["The moments are spins alone, and a site's is that within a sphere whose radius is about 0.4 of its atom's shortest bond.", "A label such as Br1 counts that element's sites, in the structure's order.", "Moments that are too large can reverse the polarisation's sign, as they do in iron."], "caution": "Some of these results are doubtful; see the notes after them.", "structure": {"cell": {"a": 7.526, "c": 9.295}, "sites": [["Rb", "1a", 0, 0, 0], ["Rb", "2d", "1/3", "2/3", 0.3259], ["Ag", "2d", "1/3", "2/3", 0.8343], ["V", "1b", 0, 0, 0.5], ["Br", "3e", 0.5, 0, 0], ["Br", "6i", 0.1604, 0.8396, 0.6567]], "relaxed_in": "r²SCAN+U+rVV10 (U = 1 eV on V)", "starting_structure": "a calculated one from the Alexandria database"}, "values": {"magnetic_order": "ferromagnetic", "kind_of_order_is_decided_in_this_method": true, "net_moment_μB_per_formula_unit": 3.0, "magnetisation_T": 0.077, "site_moments_μB": {"Ag": 0.16, "V": 1.9, "Br1": 0.13}, "spin_polarisation_at_fermi_level_percent": -64}, "ground_state": {"method": "r²SCAN+U+rVV10", "program": "dft", "energy_above_hull_meV_per_atom": 28}, "notes_on_the_results": {"notes": ["By their coarse meshes of k-points, the list's energies can be several meV off.", "The polarisation is averaged over about 0.1 eV, and is negative since it favours the minority spin.", "The pairs that Br bridges at over 140° are Ag–Br–Ag at 5.33 Å (180°); and Ag–Br–V at 5.34 Å (179°).", "This is the lowest state found from 12 collinear starts. The list's distances and energies, per V, are from rougher runs with fewer k-points, on the structure relaxed from parallel spins. With the full k-points, and relaxed only where that promised a gain, the best other state lies 34 meV per V higher. The list leaves out further states, from +3.6 up.", "The electrons with a U may settle in several states, and this is the lowest that a search found in this cell.", "The ground state's Fermi level lies about 0.3 eV below a gap of about 0.6 eV, with 1 hole between them for every 15 atoms. The majority spin has a gap of 0.91 eV, with the Fermi level within 0.05 eV of its lower edge.", "The crystal comes out as a metal with its U, which suits insulators: a U favours moments, and an order of charges or orbitals that would open a gap can be missed."]}}